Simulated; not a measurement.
{"formula": "InNb(PO4)2", "space_group": "C2/m", "property": "orbital make-up of the electronic states", "method": {"name": "r²SCAN, with Löwdin's projections of the states", "program": "our DFT code", "known_error": "In our tests on 61 crystals, our DFT code and VASP agreed within 0.05 eV on a centre and 1 point on a share nine times in ten, but another choice of orbitals often changes a share by 10 to 60% of itself, and typically moves a centre by 0.1 eV, or by 0.3 for an early metal's d and 0.7 for a metal's p."}, "notes": ["Our DFT code projects the states on free atoms' orbitals, made orthogonal by Löwdin's method, and our own script averages over energy, so counts and shares are approximate.", "A shell's centre is the mean energy of the middle 80% of its filled states, over all its element's atoms, and its marks are the means around their 10% and 90% points. Its count includes its share of the bonds, so a formally empty shell has one too.", "What a shell has below the lowest energy that is counted, as in the 2s bands of N, O and F, is left out, so its count can be short.", "Energies are from the valence-band top, and states are counted down to −12 eV, or −17 for In 5s. A shell may have gaps between its marks, so its centre is a mean and needn't be a level. Weight in a distant band can pull a mark far out, and the centre too.", "The shares of the highest filled and the lowest empty state are means over any states that are degenerate with them. Those within 0.3 eV can differ, since a flatter band nearby can outweigh that state.", "The rest of the states lies in shells that aren't named, such as most elements' outer s, or in no orbital, as between the atoms. Most metals' empty p shells aren't projected on, so their neighbours' counts and shares take in part of that weight.", "These states are calculated without spin–orbit coupling, which would split In 5p.", "The remaining notes are on the crystal's structure and ground state.", "The gap in r²SCAN is typically 20 to 30% too narrow, by our tests."], "values": {"filled_shells": {"In 5s": {"electrons_per_atom": 1.9, "centre_eV": -0.88, "lower_mark_eV": -4.1, "upper_mark_eV": -0.1}, "In 5p": {"electrons_per_atom": 0.4, "centre_eV": -3.44, "lower_mark_eV": -5.7, "upper_mark_eV": -1.5}, "Nb 4d": {"electrons_per_atom": 2.5, "centre_eV": -5.86, "lower_mark_eV": -9.5, "upper_mark_eV": -2.8}, "P 3p": {"electrons_per_atom": 1.0, "centre_eV": -6.06, "lower_mark_eV": -8.3, "upper_mark_eV": -2.8}, "O 2p": {"electrons_per_atom": 4.9, "centre_eV": -3.93, "lower_mark_eV": -7.7, "upper_mark_eV": -1.5}}, "shares_within_0.3_eV_of_the_valence_band_top_percent": {"In 5s": 66, "O 2p": 30, "P 3p": 1, "Nb 4d": 1, "the rest": 3}, "shares_within_0.3_eV_of_the_conduction_band_bottom_percent": {"Nb 4d": 71, "O 2p": 16, "P 3p": 5, "In 5p": 1, "the rest": 6}, "shares_of_the_highest_filled_state_percent": {"In 5s": 65, "O 2p": 32, "P 3p": 1, "the rest": 2}, "shares_of_the_lowest_empty_state_percent": {"Nb 4d": 74, "O 2p": 12, "P 3p": 6, "In 5p": 3, "the rest": 5}}, "structure": {"cell": {"a": 8.609, "b": 5.254, "c": 8.346, "beta": 91.72}, "sites": [["In", "2a", 0, 0, 0], ["Nb", "2c", 0, 0, 0.5], ["P", "4i", 0.353, 0, 0.7043], ["O", "4i", 0.2134, 0, 0.5805], ["O", "4i", 0.3067, 0, 0.8735], ["O", "8j", 0.0479, 0.2636, 0.3398]], "relaxed_in": "r²SCAN", "starting_structure": "a calculated one, made by putting other elements into a structure from the Materials Project or the Crystallography Open Database and relaxing it with the learned potential PET-OMat"}, "ground_state": {"method": "r²SCAN", "program": "our DFT code", "energy_above_hull_meV_per_atom": 78, "magnetic_order": "none"}, "run_times": {"this_property": ["Our DFT code, r²SCAN single point with density of states (12 atoms, 108 k-points, 1,183-point k-mesh for the density of states): 21 s on 16 vCPUs (AMD EPYC)."]}}